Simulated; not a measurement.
{"formula": "IrAsP", "space_group": "P2_1/c", "property": "electronic permittivity and Born charges", "method": {"name": "HSE06 perturbation theory, with the ions held, on the structure from r²SCAN", "program": "dft", "known_error": "In our tests of HSE06 on 19 crystals without moments, the electronic permittivity was typically 2% from the measured one, and at worst 35% too low."}, "notes": ["The indices and the reflectance, at normal incidence, hold well below the gap and above the vibrations, and the polarisability is by Clausius and Mossotti's relation. A single permittivity is a mean over directions, and the single index and the reflectance follow from the mean electronic permittivity. The principal indices are listed lowest first, and the birefringence is their spread.", "Tensors have x along a and y in the plane of a and b, and a Born tensor is that of the atom at its site's listed position, with a row for each direction of the field.", "The structure's stability wasn't tested in HSE06.", "The values leave out spin–orbit coupling."], "caution": "Some of these results are doubtful; see the notes after them.", "structure": {"cell": {"a": 5.946, "b": 5.946, "c": 6.011, "beta": 111.64}, "sites": [["Ir", "4e", 0.2178, 0.0091, 0.2059], ["As", "4e", 0.3425, 0.6208, 0.1338], ["P", "4e", 0.1586, 0.1286, 0.8184]], "relaxed_in": "r²SCAN", "starting_structure": "a calculated one, made by putting other elements into a structure from the Materials Project or the Crystallography Open Database and relaxing it with the learned potential PET-OMat"}, "values": {"electronic_permittivity": 15.1, "refractive_index": 3.89, "principal_refractive_indices": [3.784, 3.931, 3.943], "birefringence": 0.159, "reflectance_below_the_gap": 0.349, "electronic_polarisability_Å3_per_formula_unit": 9.72, "electronic_permittivity_tensor": [[14.6, 0, 0.5], [0, 15.5, 0], [0.5, 0, 15.2]], "born_charges_e": [{"site": "Ir", "mean": -4.92, "tensor": [[-5.03, -0.43, -0.31], [-0.68, -4.38, 0.45], [-0.02, 0.1, -5.34]]}, {"site": "As", "mean": 2.25, "tensor": [[2.12, 0.2, 0.39], [0.21, 2.0, -0.29], [-0.14, -0.04, 2.63]]}, {"site": "P", "mean": 2.67, "tensor": [[2.9, -0.24, -0.08], [-0.16, 2.38, 0.03], [0.16, -0.09, 2.72]]}]}, "ground_state": {"method": "r²SCAN", "program": "dft", "energy_above_hull_meV_per_atom": 0, "magnetic_order": "none"}, "notes_on_the_results": {"notes": ["Where the gap without exact exchange is narrow or closed, as it is here, HSE06's electronic permittivity can be far off.", "The remaining notes are on the crystal's structure and ground state.", "At its size, the gap in r²SCAN is typically 20 to 40% too narrow, by our tests, and can be under half the real one."]}, "run_times": {"this_property": ["HSE06 single point (12 atoms, 40 k-points): 13 s on 16 vCPUs (AMD EPYC).", "HSE06 DFPT permittivity and Born charges with their ground state (12 atoms, 40 k-points, further k-points of its own for the field's response): 4.8 min on 16 vCPUs (AMD EPYC).", "Together these used 81 vCPU-minutes."]}}